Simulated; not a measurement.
{"formula": "LaCu5", "space_group": "F-43m", "property": "Bader charges", "method": {"name": "r²SCAN, with Bader's analysis of the density", "program": "our DFT code", "known_error": "In our tests on over 100 crystals, our DFT code's and VASP's mean charges of an element differed by 0.01 e in the median, and by about 0.3 e at most, in perchlorates, where our DFT code's match a calculation with all the electrons."}, "notes": ["A Bader charge is not an oxidation state: in a salt it's usually smaller, and in an alloy it also counts how the atoms share the space.", "Our own script averages the atoms' charges, and gives any maximum of the density on a bond between two like atoms of a non-metal or metalloid to those atoms.", "Electrons between the atoms, as in an electride, count as an atom's unless the density has a maximum there."], "caution": "The crystal's structure or ground state is in some doubt; see the notes after the results.", "values": {"mean_charges_e": {"La": 1.35, "Cu": -0.27}, "mean_basin_volumes_Å3": {"La": 19.3, "Cu": 14.4}}, "structure": {"cell": {"a": 7.142}, "sites": [["La", "4a", 0, 0, 0], ["Cu", "4c", 0.25, 0.25, 0.25], ["Cu", "16e", 0.6225, 0.6225, 0.6225]], "relaxed_in": "r²SCAN", "starting_structure": "a calculated one from the Alexandria database"}, "ground_state": {"method": "r²SCAN", "program": "our DFT code", "energy_above_hull_meV_per_atom": 50, "magnetic_order": "none"}, "notes_on_the_results": {"notes": ["The remaining notes are on the crystal's structure and ground state.", "The crystal lies 50 meV per atom above another structure of this formula, one from the Materials Project in space group P6/mmm."]}, "run_times": {"this_property": ["Our DFT code, r²SCAN single point with Bader charges (6 atoms, 1,024 k-points): 14 s on 4 vCPUs (AMD EPYC)."]}}